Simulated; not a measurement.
{"formula": "RuPt3", "space_group": "P4/mmm", "property": "relaxed structure and formation energy", "method": {"name": "r²SCAN", "program": "dft", "known_error": "On alloys and other crystals with few anions or none in our tests, it missed measured formation enthalpies by 0.05 eV per atom and volumes by 1.5% on average. Its competing phases and elements may have used any of our builds. Put on one zero, their energies agreed within 0.13 meV per atom in nine of ten, but about one magnetic run in fifty ended in another state."}, "notes": ["A learned potential took the relaxation's first steps, and DFT finished it. No distortion of lower symmetry was looked for, except any that an order of spins or orbitals brings, so the crystal may be unstable against one.", "The values with spin–orbit coupling rest on a further run, with no atom moved. All the others leave it out.", "The hull is built from a list of measured and predicted phases of these elements, in the same method. Most of those were relaxed by a learned potential and then loosely by DFT, which in a few left the potential's cell as it was.", "In our tests the cohesive energies of 22 transition metals missed by 0.4 eV per atom on average, and a compound carries its elements' errors in proportion.", "The states at the Fermi level are averaged over about 0.1 eV.", "A label such as Pt1 counts that element's sites, in the structure's order.", "The formation energy is relative to hcp Ru and fcc Pt."], "values": {"formation_energy_eV_per_atom": -0.016, "energy_above_hull_meV_per_atom": 3, "cohesive_energy_eV_per_atom": 5.85, "band_gap_eV": 0.0, "states_at_fermi_level_per_eV_per_atom": 1.19, "unenhanced_sommerfeld_coefficient_mJ_per_K2_per_mol_of_atoms": 2.79, "density_g_per_cm3": 19.22, "volume_Å3_per_atom": 14.83, "magnetic_order": "none", "formation_energy_with_spin_orbit_eV_per_atom": -0.011, "band_gap_with_spin_orbit_eV": 0.0, "states_at_fermi_level_with_spin_orbit_per_eV_per_atom": 1.19, "dimensions_of_bonding": 3, "is_polar": false, "nearest_neighbours_Å": {"Ru–Pt": 2.69, "Pt–Pt": 2.75}, "neighbours": {"Ru": "8 Pt at 2.69 Å and 4 Ru at 2.75 Å [cuboctahedron]", "Pt1": "12 Pt (4 at 2.75 and 8 at 2.83 Å) [cuboctahedron]", "Pt2": "4 Ru at 2.69 Å and 8 Pt (4 at 2.75 and 4 at 2.83 Å) [cuboctahedron]"}, "lowest_mixture_of_other_formulas": [{"formula": "RuPt", "space_group": "P4/nmm", "share_of_atoms": 0.5, "formation_energy_eV_per_atom": -0.037, "structure_is_from": "Alexandria"}, {"formula": "Pt", "share_of_atoms": 0.5}], "energy_above_that_mixture_meV_per_atom": 3}, "structure": {"cell": {"a": 2.749, "c": 7.849}, "sites": [["Ru", "1a", 0, 0, 0], ["Pt", "1b", 0, 0, 0.5], ["Pt", "2h", 0.5, 0.5, 0.2374]], "relaxed_in": "r²SCAN", "before_relaxation": {"source": "a calculated one from the Alexandria database", "space_group": "P4/mmm", "cell": {"a": 2.77, "c": 7.937}, "sites": [["Ru", "1a", 0, 0, 0], ["Pt", "1b", 0, 0, 0.5], ["Pt", "2h", 0.5, 0.5, 0.2377]]}}, "notes_on_the_results": {"notes": ["Another structure of this formula, one from Alexandria in space group P4/nmm, is level with the crystal, and has nearly the same volume.", "Weak moments appear on a coarse mesh of k-points, but not on the finest."]}, "run_times": {"relaxation_and_ground_state": ["The learned potential PET-MAD, first guess at the structure, which DFT may not use (4 atoms): 14 s on 4 vCPUs (Intel Xeon).", "r²SCAN single point, 15 runs: from 6 s (4 atoms, 128 k-points, spin-polarised) to 21 s (8 atoms, 300 k-points, spin-polarised, light settings) on 4 vCPUs (AMD EPYC), summing to 3.1 min.", "r²SCAN relaxation, 3 runs (4 atoms, 600 k-points, 4 steps): from 9 s to 18 s (spin-polarised) on 4 vCPUs (AMD EPYC), summing to 43 s.", "r²SCAN relaxation, 3 runs (4 atoms, 3,468 k-points, 5 steps): from 8 s to 25 s (spin-polarised) on 16 vCPUs (AMD EPYC), summing to 47 s.", "r²SCAN single point with band energies (4 atoms, 726 k-points, bands at 333 k-points): 10 s on 4 vCPUs (AMD EPYC).", "r²SCAN single point with density of states (4 atoms, 2,250 k-points): 19 s on 4 vCPUs (AMD EPYC).", "r²SCAN+SOC single point with density of states (4 atoms, 2,250 k-points): 13 s on 16 vCPUs (AMD EPYC).", "Together these used 34 vCPU-minutes."]}}